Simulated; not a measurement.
{"formula": "KMgVO4", "space_group": "R-3", "property": "refractive index and optical absorption", "method": {"name": "r²SCAN by independent particles, moved to HSE06's gap, without excitons, local fields, phonons or spin–orbit coupling", "program": "dft", "known_error": "In our tests on 54 crystals with direct gaps over 1.2 eV, it missed the refractive index measured below the gap by 3% on average, while Abbe numbers were about a quarter too high, and absorption near the edge was often only half the measured."}, "notes": ["The onsets share the error of HSE06's gap. In our tests on 35 oxides of early transition metals to which it gave over 4 eV, HSE06's gap was always wider than the measured one, mostly an edge of absorption, by 1.0 eV on average.", "Coordinates of k are in the reciprocal axes of the conventional cell.", "The remaining notes are on the crystal's structure and ground state.", "In a chromate or an alkali metal's vanadate, the gap in r²SCAN can be too wide, as four were by 15 to 23% in our tests."], "structure": {"cell": {"a": 5.081, "c": 28.534}, "sites": [["K", "6c", 0, 0, 0.2132], ["Mg", "6c", 0, 0, 0.3359], ["V", "6c", 0, 0, 0.0605], ["O", "6c", 0, 0, 0.1194], ["O", "18f", 0.0065, 0.3482, 0.6254]], "relaxed_in": "r²SCAN", "starting_structure": "a guess, made by putting other elements into another crystal's structure, and relaxing or resizing it with learned potentials"}, "values": {"refractive_index_at_long_wavelengths": 1.77, "electronic_permittivity": 3.13, "refractive_index_at_589_nm": 1.81, "refractive_index_at_589_nm_by_polarisation": {"across c": 1.79, "along c": 1.83}, "birefringence_at_long_wavelengths": 0.039, "birefringence_at_589_nm": 0.043, "abbe_number": 30, "onset_of_direct_absorption_at_1_per_μm_eV": 5.46, "onset_above_band_gap_eV": 0.02, "onset_of_direct_absorption_at_10_per_μm_eV": 5.47, "direct_absorption_at_589_nm_per_μm": 0, "efficiency_of_an_ideal_solar_cell_0.5_μm_thick_by_direct_absorption_percent": 0.0}, "ground_state": {"method": "r²SCAN", "program": "dft", "energy_above_hull_meV_per_atom": 0, "magnetic_order": "none"}, "notes_on_the_results": {"notes": ["Every transition is moved up by 1.27 eV, which makes the least direct gap 5.46 eV, as in HSE06. That is also its band gap, to within 0.02 eV.", "The transition across r²SCAN's least direct gap, at a point near k = (0.61, −0.28, 0.68), is weak: its Kane energy 2|p|²/m is 0.48 eV, as a mean over polarisations (0.18 across c and 1.1 along c). That is summed over the 2 transitions within about 0.03 eV of the lowest. No transition at that point up to 3.0 eV higher has a mean Kane energy of 1 eV. But absorption is strong just above that gap, so the transition across the least direct gap doesn't describe the edge.", "Up to 12 eV, the mean ε₂, smoothed by 0.1 eV, has peaks of 4.0 at 5.7 eV, 4.0 at 7.2 eV, 5.5 at 8.8 eV and 1.4 at 11.1 eV."]}, "run_times": {"this_property": ["HSE06 single point with band energies (14 atoms, 32 k-points, bands at 3 k-points): 11 s on 16 vCPUs (AMD EPYC).", "r²SCAN single point with independent-particle optics (14 atoms, 98 k-points, 111 bands, k·p interpolation between the k-points): 54 s on 4 vCPUs (Intel Xeon).", "r²SCAN single point with independent-particle optics (14 atoms, 98 k-points, 1 k-point for the optics, 36 empty bands): 21 s on 4 vCPUs (Intel Xeon).", "Together these used 7.9 vCPU-minutes."]}}